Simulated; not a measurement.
{"formula": "CoIr7", "space_group": "Fm-3m", "property": "magnetic moments under pressure", "method": {"name": "r²SCAN, from cells of slightly less and more volume with the shape and atoms relaxed, at 0 K", "program": "dft", "known_error": "In our tests of r²SCAN on three strongly magnetic metals, the net moment's fall with pressure was within 12% of the measured one in two of them, but three times too small in YFe₂, and in 29 crystals whose d ln m/d ln V was 1 or more, another meta-GGA found no magnetic order in half, and typically differed by a factor of two in the rest."}, "notes": ["The values leave out spin–orbit coupling.", "The remaining notes are on the crystal's structure and ground state.", "r²SCAN puts the magnetic metals Cr, Fe and Co too low in energy beside many of their compounds, so one that has been made can seem unstable, most of all where that element is among its competing phases.", "r²SCAN can give a metal moments that are too large, or that the real one lacks, and can choose the wrong order."], "caution": "The crystal's structure or ground state is in some doubt; see the notes after the results.", "values": {"log_moment_slope_with_log_volume": 0.55, "hydrostatic_bulk_modulus_GPa": 348}, "structure": {"cell": {"a": 7.643}, "sites": [["Co", "4a", 0, 0, 0], ["Ir", "4b", 0.5, 0.5, 0.5], ["Ir", "24d", 0, 0.25, 0.25]], "relaxed_in": "r²SCAN", "starting_structure": "a calculated one from the Alexandria database"}, "ground_state": {"method": "r²SCAN", "program": "dft", "energy_above_hull_meV_per_atom": 1, "magnetic_order": "ferromagnetic", "kind_of_order_is_decided_in_this_method": false}, "notes_on_the_results": {"notes": ["With 2% less and more volume (steps of 0.02 in ln V), and the shape and atoms relaxed, in the same magnetic order, the pressure changes by +7.32 and −6.62 GPa, which is a bulk modulus of 348 GPa.", "The integral of the spin density's size, which is 0.46 μB per atom, changes by −1.20% when squeezed and by +1.02% when stretched, so d ln m/d ln V is 0.55. The net moment changes by −0.038 and +0.033 μB per formula unit.", "The remaining notes are on the crystal's structure and ground state.", "The magnetic order is undecided, since the lowest states are too close to rank with confidence."]}, "run_times": {"this_property": ["r²SCAN relaxation in a fixed cell, 3 runs (8 atoms, 9×9×9 k-mesh, spin-polarised, 1 step): 8 to 9 s each on 16 vCPUs (AMD EPYC), summing to 26 s."]}}